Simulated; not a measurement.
{"formula": "C3H8NaO6P", "space_group": "P2_1/c", "property": "spin–orbit splittings at the band edges", "method": {"name": "r²SCAN with spin–orbit coupling", "program": "dft", "known_error": "In our tests on 11 semiconductors with no atom heavier than tellurium, r²SCAN's split-off energies were typically 5% under the measured ones (in Carrier and Wei, arXiv:cond-mat/0403409), while its gaps are usually too narrow, and its spin splittings have had only one test against measurement (Sakano et al., arXiv:1205.3005)."}, "notes": ["The bands, and so the gap, were made self-consistent with spin–orbit coupling, with no atom moved.", "The crystal has an inversion, which with time reversal keeps every level twofold, so no band's spins are split.", "Coordinates of k are in the reciprocal axes of the conventional cell.", "The remaining notes are on the crystal's structure and ground state.", "The gap in r²SCAN+rVV10 is typically 20 to 30% too narrow, by our tests."], "values": {"r²SCAN_gap_without_the_coupling_eV": 4.82, "r²SCAN_gap_with_the_coupling_eV": 4.82, "valence_top_at": "zone-boundary point k = (0.5, 0, 0)", "conduction_bottom_at": "zone-boundary point k = (0.5, 0, 0)", "valence_spin_splitting_meV": 0, "valence_spin_splitting_coefficient_α_eV_Å": 0, "conduction_spin_splitting_meV": 0, "conduction_spin_splitting_coefficient_α_eV_Å": 0}, "structure": {"cell": {"a": 5.876, "b": 9.464, "c": 13.569, "beta": 113.46}, "sites": [["Na", "4e", 0.167, 0.0128, 0.141], ["H", "4e", 0.051, 0.0053, 0.5973], ["H", "4e", 0.0413, 0.0131, 0.2953], ["H", "4e", 0.1131, 0.2084, 0.7638], ["H", "4e", 0.264, 0.0315, 0.428], ["H", "4e", 0.2832, 0.1227, 0.952], ["H", "4e", 0.3305, 0.0187, 0.8752], ["H", "4e", 0.3736, 0.7256, 0.1402], ["H", "4e", 0.3891, 0.1274, 0.5814], ["C", "4e", 0.0994, 0.5268, 0.8769], ["C", "4e", 0.1508, 0.685, 0.8806], ["C", "4e", 0.1981, 0.7467, 0.9899], ["P", "4e", 0.432, 0.7238, 0.8521], ["O", "4e", 0.0498, 0.2383, 0.1956], ["O", "4e", 0.1022, 0.6432, 0.5004], ["O", "4e", 0.2213, 0.0969, 0.8764], ["O", "4e", 0.3551, 0.674, 0.0713], ["O", "4e", 0.3677, 0.6853, 0.7364], ["O", "4e", 0.4813, 0.1278, 0.111]], "relaxed_in": "r²SCAN+rVV10", "starting_structure": "a measured one from the Crystallography Open Database"}, "ground_state": {"method": "r²SCAN+rVV10", "program": "dft", "energy_above_hull_meV_per_atom": 176, "magnetic_order": "none"}, "notes_on_the_results": {"notes": ["Without the coupling, neither edge is a threefold level that lies clear of the other bands, so no split-off energy is given."]}, "run_times": {"this_property": ["r²SCAN single point, 2 runs (76 atoms): 10 s (16 k-points) and 20 s (60 k-points) on 16 vCPUs (AMD EPYC).", "r²SCAN single point with band energies, 3 runs (76 atoms, 16 k-points): from 19 s (bands at 26 k-points) to 33 s (bands at 69 k-points) on 16 vCPUs (AMD EPYC), summing to 73 s.", "r²SCAN+SOC single point with band energies (76 atoms, 16 k-points, with a search for the band edges over many further k-points): 45 s on 16 vCPUs (AMD EPYC).", "Together these used 39 vCPU-minutes."]}}